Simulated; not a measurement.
{"formula": "TiTaMnFe", "space_group": "P4mm", "property": "a calculation that gave no result", "of": {"calculation": "the spins' linear response", "settings": {"transition": "Curie", "functional": "r2SCAN"}}, "method": {"name": "the spins' linear response, for the crystal as relaxed in r²SCAN", "program": "dft"}, "notes": ["The remaining notes are on the crystal's structure and ground state.", "r²SCAN puts the magnetic metals Cr, Fe and Co too low in energy beside many of their compounds, so one that has been made can seem unstable, most of all where that element is among its competing phases."], "caution": "The crystal's structure or ground state is in some doubt; see the notes after the results.", "structure": {"cell": {"a": 3.008, "c": 5.976}, "sites": [["Ti", "1a", 0, 0, 0], ["Ta", "1a", 0, 0, 0.4958], ["Mn", "1b", 0.5, 0.5, 0.2468], ["Fe", "1b", 0.5, 0.5, 0.7499]], "relaxed_in": "r²SCAN", "starting_structure": "a calculated one from the Alexandria database"}, "ground_state": {"method": "r²SCAN", "program": "dft", "energy_above_hull_meV_per_atom": 35, "magnetic_order": "ferrimagnetic", "kind_of_order_is_decided_in_this_method": false}, "notes_on_the_results": {"notes": ["The calculation in r²SCAN gave no ordering temperature. On the response's finer mesh some of its spins lose over half of their moment, which makes it another magnetic state, so there are no values.", "The remaining notes are on the crystal's structure and ground state.", "The magnetic order is undecided, since the lowest states are too close to rank with confidence. DFT often gives a metal weak moments that the real one lacks, so this one's may not be real."]}, "run_times": {"this_calculation": ["r²SCAN single point (4 atoms, 294 k-points, spin-polarised, light settings): 17 s on 4 vCPUs (Intel Xeon).", "r²SCAN single point with exchange couplings (4 atoms, 1,728 k-points, spin-polarised): 18 min on 4 vCPUs (Intel Xeon).", "Together these used 75 vCPU-minutes."]}}